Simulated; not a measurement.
{"formula": "RuIn3", "space_group": "P4_2/mnm", "property": "electric field gradients and quadrupole couplings", "method": {"name": "r²SCAN", "program": "dft", "known_error": "In our tests on 74 crystals, 83 quadrupole couplings of various elements lay typically 10% from the measured ones, and within 25% four times in five, though small ones can be far off."}, "notes": ["The gradients are for atoms at rest. Vzz is the tensor's principal value of largest size. A coupling is the size of eQVzz/h, for the isotope's tabulated quadrupole moment Q (Stone, IAEA, INDC(NDS)-0833, 2021). A site's number counts its element's sites in the structure's order.", "Spin–orbit coupling is left out, which can move the gradients at and beside In. In our tests it moved some heavy elements' by next to nothing, and Bi's in Bi₂Se₃ by over half.", "The remaining notes are on the crystal's structure and ground state.", "In an intermetallic compound, boride, carbide or silicide of a transition metal, the gap in r²SCAN can be too wide as well as too narrow."], "caution": "Some of these results are doubtful; see the notes after them.", "values": {"sites": {"Ru": {"Vzz_1e21_V_per_m2": 2.13, "asymmetry": 0.03, "isotope": "101Ru", "quadrupole_coupling_size_MHz": 23.6, "highest_NQR_line_MHz": 7.09}, "In1": {"Vzz_1e21_V_per_m2": -36.3, "asymmetry": 0.09, "Vzz_axis": "at right angles to c (towards a neighbouring Ru)", "isotope": "115In", "quadrupole_coupling_size_MHz": 677, "highest_NQR_line_MHz": 113}, "In2": {"Vzz_1e21_V_per_m2": 27.0, "asymmetry": 0.97, "isotope": "115In", "quadrupole_coupling_size_MHz": 504, "highest_NQR_line_MHz": 77.1}}}, "structure": {"cell": {"a": 7.022, "c": 7.297}, "sites": [["Ru", "4f", 0.156, 0.156, 0], ["In", "4c", 0, 0.5, 0], ["In", "8j", 0.3448, 0.3448, 0.2636]], "relaxed_in": "r²SCAN", "starting_structure": "a calculated one from the Materials Project"}, "ground_state": {"method": "r²SCAN", "program": "dft", "energy_above_hull_meV_per_atom": 0, "magnetic_order": "none"}, "notes_on_the_results": {"notes": ["By Löwdin's projections, In1's p orbital along the axis of Vzz holds 0.83 electrons, and the two across it 0.49 each on average; In2's p orbital along the axis of Vzz holds 0.45 electrons, and the two across it 0.73 each on average. These counts move charge from anions to cations, so they compare only between sites with like neighbours, and to about 0.03 electron. They can explain a change of tens of percent in a gradient, but no smaller one.", "Where the asymmetry is near 1, Vzz's sign and axis say little."]}, "run_times": {"this_property": ["r²SCAN single point with electric field gradients (16 atoms, 108 k-points): 11 s on 4 vCPUs (AMD EPYC).", "r²SCAN single point (16 atoms, 108 k-points): 20 s on 4 vCPUs (AMD EPYC).", "Together these used 2.1 vCPU-minutes."]}}